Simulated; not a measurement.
{"formula": "RbLiTcCl6", "space_group": "P-31c", "property": "orbital make-up of the electronic states", "method": {"name": "r²SCAN+rVV10, with Löwdin's projections of the states", "program": "our DFT code", "known_error": "In our tests on 61 crystals, our DFT code and VASP agreed within 0.05 eV on a centre and 1 point on a share nine times in ten, but another choice of orbitals often changes a share by 10 to 60% of itself, and typically moves a centre by 0.1 eV, or by 0.3 for an early metal's d and 0.7 for a metal's p."}, "notes": ["Our DFT code projects the states on free atoms' orbitals, made orthogonal by Löwdin's method, and our own script averages over energy, so counts and shares are approximate.", "A shell's centre is the mean energy of the middle 80% of its filled states, over all its element's atoms, and its marks are the means around their 10% and 90% points. Its count includes its share of the bonds, so a formally empty shell has one too.", "Energies are from the valence-band top, and states are counted down to −12 eV, or −17 for Rb 4p and Cl 3p. A shell may have gaps between its marks, so its centre is a mean and needn't be a level. Weight in a distant band can pull a mark far out, and the centre too.", "The shares of the highest filled and the lowest empty state are means over any states that are degenerate with them. Those within 0.3 eV can differ, since a flatter band nearby can outweigh that state.", "The rest of the states lies in shells that aren't named, such as most elements' outer s, or in no orbital, as between the atoms. Most metals' empty p shells aren't projected on, so their neighbours' counts and shares take in part of that weight.", "These states are calculated without spin–orbit coupling, which would split Rb 4p.", "The remaining notes are on the crystal's structure and ground state.", "Without a U, the gap in r²SCAN+rVV10 of a compound with moments on an open d shell can be several times too narrow.", "r²SCAN+rVV10 can choose the wrong magnetic order, or give one to a crystal that really has none."], "structure": {"cell": {"a": 6.338, "c": 14.512}, "sites": [["Rb", "2b", 0, 0, 0], ["Li", "2c", "1/3", "2/3", 0.25], ["Tc", "2d", "2/3", "1/3", 0.25], ["Cl", "12i", 0.0195, 0.3733, 0.6558]], "relaxed_in": "r²SCAN+rVV10", "starting_structure": "a calculated one from the Alexandria database"}, "values": {"filled_shells": {"Rb 4p": {"electrons_per_atom": 6.0, "centre_eV": -9.07, "lower_mark_eV": -9.1, "upper_mark_eV": -9.0}, "Tc 4d": {"electrons_per_atom": 5.1, "centre_eV": -2.78, "lower_mark_eV": -4.2, "upper_mark_eV": -0.1}, "Cl 3p": {"electrons_per_atom": 5.5, "centre_eV": -2.02, "lower_mark_eV": -3.9, "upper_mark_eV": -0.7}}, "shares_within_0.3_eV_of_the_valence_band_top_percent": {"Cl 3p": 53, "Tc 4d": 45, "the rest": 2}, "shares_within_0.3_eV_of_the_conduction_band_bottom_percent": {"Tc 4d": 78, "Cl 3p": 19, "the rest": 3}, "shares_of_the_highest_filled_state_percent": {"Cl 3p": 56, "Tc 4d": 44, "the rest": 1}, "shares_of_the_lowest_empty_state_percent": {"Tc 4d": 80, "Cl 3p": 17, "the rest": 4}}, "ground_state": {"method": "r²SCAN+rVV10", "program": "our DFT code", "energy_above_hull_meV_per_atom": 57, "magnetic_order": "antiferromagnetic"}, "notes_on_the_results": {"notes": ["The highest energy at which Rb 4p holds most of the states is −9.01 eV, and the next band begins 4.75 eV above that."]}, "run_times": {"this_property": ["Our DFT code, r²SCAN+rVV10 single point with density of states (36 atoms, 36 k-points, 180-point k-mesh for the density of states, spin-polarised): 80 s on 16 vCPUs (AMD EPYC)."]}}